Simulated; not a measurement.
{"formula": "Ba2La(CO3)3F", "space_group": "P2_1/m", "property": "elastic stiffness", "method": {"name": "r²SCAN, from the stresses under strains of about 1% with the atoms relaxed, at 0 K", "program": "dft", "known_error": "In our tests of r²SCAN on semiconductors and insulators without moments, the bulk modulus was typically 6% from the measured one (167 crystals), and the shear modulus 4%, mostly too high (57)."}, "notes": ["The constants are the independent ones, in Voigt's notation, with x along a and y in the plane of a and b.", "The first three moduli are a polycrystal's, as Hill's means of Reuss's and Voigt's bounds, and they give the sound speeds and the Debye temperature. The hydrostatic bulk modulus is a single crystal's, in the limit of zero pressure. The minimum conductivity is Cahill's estimate of what vibrations alone would carry in the same solid fully disordered, at high temperature, and isn't the crystal's.", "An elastically stable crystal can still have unstable vibrations.", "The remaining notes are on the crystal's structure and ground state.", "The gap in r²SCAN is typically 20 to 30% too narrow, by our tests."], "structure": {"cell": {"a": 6.656, "b": 5.118, "c": 13.144, "beta": 102.64}, "sites": [["Ba", "2e", 0.2152, 0.25, 0.4251], ["Ba", "2e", 0.2742, 0.25, 0.0835], ["La", "2e", 0.2262, 0.25, 0.7384], ["C", "2e", 0.6681, 0.25, 0.372], ["C", "2e", 0.7459, 0.25, 0.0718], ["C", "2e", 0.7856, 0.25, 0.7734], ["O", "2e", 0.611, 0.25, 0.799], ["O", "2e", 0.8083, 0.25, 0.3171], ["O", "2e", 0.8664, 0.25, 0.0086], ["O", "4f", 0.1221, 0.5338, 0.2375], ["O", "4f", 0.3215, 0.5322, 0.8989], ["O", "4f", 0.4016, 0.5309, 0.6039], ["F", "2e", 0.9814, 0.25, 0.5711]], "relaxed_in": "r²SCAN", "starting_structure": "a calculated one from the Materials Project"}, "values": {"bulk_modulus_GPa": 70.7, "shear_modulus_GPa": 32.7, "young_modulus_GPa": 85.1, "poisson_ratio": 0.3, "elastically_stable": true, "elastic_constants_GPa": {"C11": 137, "C12": 35.5, "C13": 47.3, "C22": 142, "C23": 51.4, "C33": 97.5, "C44": 38.5, "C55": 25.5, "C66": 27.1, "C15": -7.2, "C25": -5.1, "C35": -2.9, "C46": -7.7}, "density_g_per_cm3": 4.66, "hydrostatic_bulk_modulus_GPa": 69.7, "bulk_modulus_bounds_GPa": [69.7, 71.7], "shear_modulus_bounds_GPa": [31.0, 34.4], "universal_anisotropy_index": 0.58, "bulk_over_shear_modulus": 2.16, "young_moduli_along_x_y_z_GPa": [112, 114, 69.7], "linear_compressibilities_along_x_y_z_per_TPa": [4.28, 3.79, 6.26], "longitudinal_sound_speed_km_per_s": 4.96, "transverse_sound_speed_km_per_s": 2.65, "mean_sound_speed_km_per_s": 2.96, "debye_temperature_K": 369, "minimum_lattice_thermal_conductivity_W_per_m_K": 1.0}, "ground_state": {"method": "r²SCAN", "program": "dft", "energy_above_hull_meV_per_atom": 0, "magnetic_order": "none"}, "run_times": {"this_property": ["r²SCAN relaxation in a fixed cell for the elastic constants, 9 runs (32 atoms, 48 k-points): from 18 s (3 steps) to 43 s (6 steps) on 16 vCPUs (AMD EPYC), summing to 4.8 min."]}}